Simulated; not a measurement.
{"formula": "AgGaTeSe", "space_group": "I2_12_12_1", "property": "Seebeck coefficient against doping and temperature", "of": {"carriers": "electrons"}, "method": {"name": "Boltzmann equation at a constant relaxation time, on r²SCAN's bands with spin–orbit coupling and without rVV10", "program": "The DFT code and BoltzTraP2 26.3.1", "known_error": "In our tests on 18 doped crystals with gaps under 1 eV in r²SCAN, it missed 76 measured coefficients by 24 μV/K in the median, and nine in ten by under 100."}, "notes": ["BoltzTraP2 interpolated the bands from 121 k-points that symmetry leaves distinct, and misses further points near the edges by about 2 meV.", "Each mass is that of one parabolic band with as many electrons and the same conductivity or Seebeck coefficient. Those are of the electrons alone, and count the undoped crystal's own among them.", "The values without an axis are for grains of all orientations side by side.", "While one sign of carrier conducts, the coefficient depends on how the relaxation time changes with energy, and not on its length. The second set of values has scattering in proportion to the density of states, which in doped crystals missed measurements by more, nearly always falling short, and sometimes had the wrong sign.", "Doping only moves the Fermi level in the static crystal's bands, which is crude at 10²¹ per cm³. Phonon drag and polarons are left out, and whether the crystal can be so doped or so heated isn't calculated.", "The remaining notes are on the crystal's structure and ground state.", "r²SCAN+rVV10 puts Cu's and Ag's filled d levels too high, so such a compound's gap is typically 0.6 to 1.1 eV too narrow, and can close.", "With spin–orbit coupling a gap in r²SCAN+rVV10 is usually too narrow, so it needn't be nearer the real one than the gap without."], "caution": "Some of these results are doubtful; see the notes after them.", "values": {"net_doping_per_cm3": [1e+18, 1e+19, 1e+20, 1e+21], "seebeck_coefficient_microvolt_per_K": {"300 K": [-196, -65, null, null], "600 K": [-288, -124, -47, null], "900 K": [-336, -173, -77, null]}, "seebeck_coefficient_with_scattering_by_density_of_states_microvolt_per_K": {"300 K": [-143, -28, null, null], "600 K": [-224, -65, 7, null], "900 K": [-272, -101, 6, null]}, "seebeck_coefficient_by_axis_microvolt_per_K": {"a": {"300 K": [-196, -65, null, null], "600 K": [-288, -123, -46, null], "900 K": [-335, -172, -76, null]}, "b": {"300 K": [-198, -66, null, null], "600 K": [-290, -125, -49, null], "900 K": [-338, -175, -81, null]}, "c": {"300 K": [-196, -65, null, null], "600 K": [-288, -123, -46, null], "900 K": [-336, -172, -74, null]}}, "conductivity_over_relaxation_time_1e18_per_ohm_m_s": {"300 K": [0.27, 2.2, null, null], "600 K": [0.24, 2.0, 12, null], "900 K": [0.22, 1.9, 11, null]}, "conductivity_over_relaxation_time_by_axis_1e18_per_ohm_m_s": {"a": {"300 K": [0.28, 2.3, null, null], "600 K": [0.24, 2.1, 12, null], "900 K": [0.23, 1.9, 11, null]}, "b": {"300 K": [0.24, 2.0, null, null], "600 K": [0.21, 1.8, 11, null], "900 K": [0.2, 1.7, 11, null]}, "c": {"300 K": [0.29, 2.4, null, null], "600 K": [0.26, 2.2, 12, null], "900 K": [0.24, 2.0, 12, null]}}, "undoped_seebeck_coefficient_microvolt_per_K": {"600 K": -441, "900 K": -306}, "undoped_seebeck_coefficient_with_scattering_by_density_of_states_microvolt_per_K": {"600 K": -596, "900 K": -389}, "undoped_seebeck_coefficient_by_axis_microvolt_per_K": {"a": {"600 K": -426, "900 K": -297}, "b": {"600 K": -448, "900 K": -304}, "c": {"600 K": -450, "900 K": -318}}, "undoped_conductivity_over_relaxation_time_1e18_per_ohm_m_s": {"600 K": 0.003, "900 K": 0.059}, "undoped_conductivity_over_relaxation_time_by_axis_1e18_per_ohm_m_s": {"a": {"600 K": 0.0031, "900 K": 0.061}, "b": {"600 K": 0.0026, "900 K": 0.053}, "c": {"600 K": 0.0032, "900 K": 0.063}}, "undoped_carriers_of_each_sign_per_cm3": {"600 K": 1.1e+16, "900 K": 2.5e+17}, "fermi_level_above_the_conduction_band_bottom_eV": {"300 K": [0.02, 0.16, null, null], "600 K": [-0.04, 0.13, 0.49, null], "900 K": [-0.11, 0.1, 0.47, null]}, "conductivity_mass_in_electron_masses": {"300 K": [0.1, 0.13, null, null], "600 K": [0.12, 0.14, 0.24, null], "900 K": [0.14, 0.15, 0.25, null]}, "seebeck_mass_in_electron_masses": {"300 K": [0.093, 0.1, null, null], "600 K": [0.1, 0.11, 0.17, null], "900 K": [0.11, 0.12, 0.19, null]}, "highest_power_factor_over_relaxation_time_1e10_W_per_m_K2_s": {"300 K": 1.1, "600 K": 3.1, "900 K": 7.2}, "doping_at_that_power_factor_per_cm3": {"300 K": 2e+18, "600 K": 8e+18, "900 K": 1e+20}, "seebeck_coefficient_at_that_power_factor_microvolt_per_K": {"300 K": -138, "600 K": -135, "900 K": -76}, "with_a_coefficient_of_at_least_100_microvolt_per_K": {"highest_power_factor_over_relaxation_time_1e10_W_per_m_K2_s": {"900 K": 5.8}, "doping_at_that_power_factor_per_cm3": {"900 K": 3e+19}, "seebeck_coefficient_at_that_power_factor_microvolt_per_K": {"900 K": -118}}, "gap_of_these_bands_eV": 0.7}, "structure": {"cell": {"a": 6.056, "b": 6.284, "c": 11.436}, "sites": [["Ag", "4c", 0, 0.25, 0.1086], ["Ga", "4c", 0, 0.25, 0.6192], ["Te", "4a", 0.7381, 0, 0.25], ["Se", "4b", 0.25, 0.9623, 0]], "relaxed_in": "r²SCAN+rVV10", "starting_structure": "a calculated one from the Materials Project"}, "ground_state": {"method": "r²SCAN+rVV10", "program": "dft", "energy_above_hull_meV_per_atom": 15, "magnetic_order": "none"}, "notes_on_the_results": {"notes": ["The undoped crystal's own electrons and holes change the coefficient by 10 μV/K or more up to 10¹⁸ per cm³ at 900 K, and the second set's often at heavier doping and lower temperature too. Those values hang on the gap, and on giving electrons and holes the same relaxation time. r²SCAN usually makes a gap too narrow. HSE06 gives these bands a gap of 1.18 eV.", "The bands have a gap of 0.70 eV, against a gap of 0.83 eV without spin–orbit coupling.", "Within 0.3 eV of their bottom, the conduction bands have minima at Γ (one valley).", "The undoped values hang on the gap, and the coefficient above all on the assumption that electrons and holes have the same relaxation time. At 600 K they hold only for a perfect crystal, since a real one's defects can outnumber so few carriers. At 300 K the gap is too wide for the sums to give them.", "A null Seebeck coefficient at one doping is where the Fermi level would lie over 0.5 eV beyond the gap, which wasn't calculated.", "The highest power factor is sought among the dopings of 10¹⁷ to 10²¹ per cm³ that give the coefficient the carriers' own sign, and leave the Fermi level within 0.5 eV of the gap. At 900 K it is still rising at one of those limits. At 900 K its coefficient is under 100 μV/K in size, so the carriers' own conduction of heat would leave a poor thermoelectric."]}, "run_times": {"this_property": ["r²SCAN single point, 2 runs (8 atoms): 12 s (48 k-points) and 18 s (180 k-points) on 4 vCPUs (AMD EPYC).", "r²SCAN single point with band energies, 2 runs (8 atoms, 5×5×5 k-mesh): 19 s (bands at 14 k-points) and 37 s (bands at 102 k-points) on 4 vCPUs (AMD EPYC).", "r²SCAN+SOC single point with band energies, 4 runs (8 atoms, 96 k-points): from 13 s (bands at 9 k-points) to 38 s (bands at 55 k-points) on 16 vCPUs (AMD EPYC), summing to 93 s.", "BoltzTraP2, band interpolation and Boltzmann transport (8 atoms, 10 bands, 121 irreducible k-points): 12 s on 4 vCPUs (AMD EPYC).", "BoltzTraP2, band interpolation and search for valleys (8 atoms, 10 bands, 121 irreducible k-points): 7 s on 4 vCPUs (AMD EPYC).", "Together these used 32 vCPU-minutes."]}}